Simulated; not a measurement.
{"formula": "C4H14CdCl2N2O5S", "space_group": "P2_1", "property": "effective masses", "method": {"name": "r²SCAN+rVV10 without spin–orbit coupling or phonons, as the bare bands' conductivity masses, averaged over each edge's carriers at 300 K", "program": "The DFT code and BoltzTraP2 26.3.1", "known_error": "We have no test on bands as narrow as its holes', whose masses depend strongly on the functional, and whose real carriers often hop as small polarons, while in our tests the electrons' masses of 12 semiconductors were 8% off HSE06's."}, "notes": ["A carrier's mass is the harmonic mean over directions.", "The distance to the next band is the least at one k-point, among the states within 0.1 eV of the edge.", "Values are capped at 50 mₑ. A heavier mass is only rough, and the interpolation's noise can make it far too light.", "The remaining notes are on the crystal's structure and ground state.", "The gap in r²SCAN+rVV10 is typically 20 to 30% too narrow, by our tests."], "structure": {"cell": {"a": 9.156, "b": 7.364, "c": 9.291, "beta": 115.18}, "sites": [["N", "2a", 0.0345, 0, 0.1652], ["N", "2a", 0.2645, 0.1473, 0.461], ["H", "2a", 0.0776, 0.5065, 0.931], ["H", "2a", 0.062, 0.6108, 0.6862], ["H", "2a", 0.0636, 0.371, 0.6947], ["H", "2a", 0.0865, 0.8771, 0.1562], ["H", "2a", 0.0669, 0.2808, 0.1597], ["H", "2a", 0.1475, 0.9821, 0.5645], ["H", "2a", 0.1362, 0.5478, 0.3531], ["H", "2a", 0.219, 0.551, 0.5381], ["H", "2a", 0.1616, 0.1502, 0.0622], ["H", "2a", 0.2076, 0.2676, 0.4688], ["H", "2a", 0.2385, 0.8658, 0.4561], ["H", "2a", 0.3764, 0.1402, 0.5589], ["H", "2a", 0.3678, 0.0401, 0.3168], ["H", "2a", 0.3621, 0.2801, 0.3214], ["Cd", "2a", 0.5014, 0.905, 0.0077], ["C", "2a", 0.0082, 0.9915, 0.3128], ["C", "2a", 0.137, 0.1582, 0.1668], ["C", "2a", 0.1673, 0.9844, 0.4573], ["C", "2a", 0.2942, 0.1568, 0.3156], ["O", "2a", 0.1348, 0.4903, 0.4479], ["O", "2a", 0.1387, 0.6482, 0.1802], ["O", "2a", 0.2952, 0.4915, 0.0678], ["O", "2a", 0.3294, 0.8173, 0.1191], ["O", "2a", 0.4237, 0.6024, 0.3408], ["S", "2a", 0.3015, 0.6405, 0.1795], ["Cl", "2a", 0.2974, 0.1499, 0.8364], ["Cl", "2a", 0.3822, 0.6636, 0.7777]], "relaxed_in": "r²SCAN+rVV10", "starting_structure": "a measured one from the Crystallography Open Database"}, "values": {"electron_mass_mₑ": 0.83, "electron_masses_by_direction_mₑ": {"along b": 0.67, "at 11° from [101]": 0.84, "at 12° from [10−1]": 1.1}, "electron_density_of_states_mass_mₑ": 0.81, "effective_density_of_conduction_states_at_300_K_per_cm3": 1.8e+19, "conduction_bottom_at": "Γ", "distance_to_the_next_conduction_band_eV": 0.8, "hole_mass_mₑ": 4.8, "hole_masses_by_direction_mₑ": {"along b": 1.6, "at 4° from [101]": "over 50", "at 5° from [10−1]": "over 50"}, "hole_density_of_states_mass_mₑ": 8.8, "effective_density_of_valence_states_at_300_K_per_cm3": 6.6e+20, "valence_top_at": "Γ", "distance_to_the_next_valence_band_eV": 0.02}, "ground_state": {"method": "r²SCAN+rVV10", "program": "dft", "energy_above_hull_meV_per_atom": 116, "magnetic_order": "none"}, "notes_on_the_results": {"notes": ["Holes, whose edge lies at Γ: 1.61 mₑ along b, 300 at 4° from [101] and 680 at 5° from [10−1], with a harmonic mean of 4.80. Their density-of-states mass, with all bands and valleys, is 8.83 mₑ. At the edge's own wavevector, the next band lies 0.11 eV lower. Among the states within 0.1 eV of the edge, that vertical distance falls to about 0.02 eV."]}, "run_times": {"this_property": ["r²SCAN+rVV10 single point with band energies, 5 runs (58 atoms, 3×3×3 k-mesh): from 34 s (bands at 32 k-points) to 1.9 min (bands at 320 k-points) on 16 vCPUs (AMD EPYC), summing to 7.0 min.", "BoltzTraP2, band interpolation and Boltzmann transport (58 atoms, 10 bands, 310 irreducible k-points): 4 s on 4 vCPUs (Intel Xeon).", "Together these used 1.9 vCPU-hours."]}}